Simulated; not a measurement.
{"formula": "Na2FeH2F8", "space_group": "C2/m", "property": "refractive index and optical absorption", "method": {"name": "r²SCAN+U by independent particles, moved to HSE06's gap, without excitons, local fields, phonons or spin–orbit coupling", "program": "dft", "known_error": "We have no test on magnets, and in our tests on 54 other crystals with direct gaps over 1.2 eV, it missed the refractive index measured below the gap by 3% on average."}, "notes": ["The onsets share the error of HSE06's gap. In our tests on 44 magnetic insulators of 3d metals, HSE06 missed the measured gap, mostly an edge of absorption, by 0.7 eV on average, and was usually too wide.", "The remaining notes are on the crystal's structure and ground state.", "In our tests on five chlorides and bromides, the gap in r²SCAN with a U was up to 1.5 eV too narrow. We have tested no fluoride, whose gap may be several eV too narrow.", "r²SCAN+U can choose the wrong magnetic order, or give one to a crystal that really has none."], "caution": "Some of these results are doubtful; see the notes after them.", "structure": {"cell": {"a": 7.413, "b": 7.777, "c": 5.422, "beta": 115.45}, "sites": [["Na", "4g", 0, 0.2604, 0], ["Fe", "2c", 0, 0, 0.5], ["H", "4i", 0.3414, 0, 0.2691], ["F", "4i", 0.1467, 0, 0.2708], ["F", "4i", 0.457, 0, 0.2273], ["F", "8j", 0.158, 0.1624, 0.7199]], "relaxed_in": "r²SCAN+U (U = 2.5 eV on Fe)", "starting_structure": "a calculated one, made by putting other elements into a structure from the Materials Project or the Crystallography Open Database and relaxing it with the learned potential PET-OMat"}, "values": {"refractive_index_at_long_wavelengths": 1.55, "electronic_permittivity": 2.39, "refractive_index_at_589_nm": 1.58, "refractive_index_at_589_nm_by_polarisation": {"at 30° from c": 1.49, "at 55° from a": 1.63, "along b": 1.63}, "birefringence_at_long_wavelengths": 0.117, "birefringence_at_589_nm": 0.145, "abbe_number": 15, "onset_of_direct_absorption_at_1_per_μm_eV": 2.79, "onset_above_band_gap_eV": 0.13, "onset_of_direct_absorption_at_10_per_μm_eV": 4.14, "direct_absorption_at_589_nm_per_μm": 0, "efficiency_of_an_ideal_solar_cell_0.5_μm_thick_by_direct_absorption_percent": 2.8}, "ground_state": {"method": "r²SCAN+U", "program": "dft", "energy_above_hull_meV_per_atom": 0, "magnetic_order": "ferromagnetic", "kind_of_order_is_decided_in_this_method": false}, "notes_on_the_results": {"notes": ["Every transition is moved up by 1.53 eV, which makes the least direct gap 2.77 eV, as in HSE06. The band gap in HSE06 is 2.66 eV, and without phonons nothing is absorbed between the two.", "The transition across r²SCAN+U's least direct gap, at Γ, is forbidden or nearly so: its Kane energy 2|p|²/m is under 0.01 eV. No transition at that point up to 3.0 eV higher has a mean Kane energy of 1 eV.", "The polarisations' onsets lie close together: their spread, from where one reaches 1 per μm to where all do, is 0.01 eV.", "Up to 10 eV, the mean ε₂, smoothed by 0.1 eV, has 5 peaks, of which the lowest in energy and the most prominent are 0.86 at 4.4 eV, 3.8 at 6.2 eV, 1.7 at 7.0 eV and 1.9 at 8.9 eV.", "Sunlight (AM1.5G) offers 4.4 mA/cm² above the band gap of 2.66 eV, of which a film 500 nm thick on a mirror, with no reflection at its front, absorbs 1.3 by direct transitions. With only the radiative loss of a perfect absorber with that gap, a film's efficiency would be 2.8%. That is as uncertain as the absorption near the edge.", "The shift exceeds the gap that it corrects, so the strength of the absorption near the edge is uncertain. Where that absorption is strong, the index is uncertain too, even at long wavelengths. In a magnet one shift for all transitions is crude, and those within an ion's own shell, which colour many such crystals, are missing.", "The remaining notes are on the crystal's structure and ground state.", "The magnetic order is undecided, since the lowest states are too close to rank with confidence.", "The gap depends on the order: in r²SCAN+U and on the same k-points, another state, with opposed spins and no net moment, has a gap that is 0.09 eV wider."]}, "run_times": {"this_property": ["HSE06 single point with band energies (13 atoms, 48 k-points, bands at 6 k-points, spin-polarised): 22 s on 16 vCPUs (AMD EPYC).", "r²SCAN+U single point with independent-particle optics (13 atoms, 288 k-points, 87 bands, k·p interpolation between the k-points, spin-polarised): 39 s on 16 vCPUs (AMD EPYC).", "r²SCAN+U single point with independent-particle optics (13 atoms, 288 k-points, 1 k-point for the optics, 22 empty bands, spin-polarised): 28 s on 16 vCPUs (AMD EPYC).", "Together these used 24 vCPU-minutes."]}}